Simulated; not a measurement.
{"formula": "Co3Mn3V2O16", "space_group": "P1", "property": "refractive index and optical absorption", "method": {"name": "r²SCAN+U by independent particles, moved to HSE06's gap, without excitons, local fields, phonons or spin–orbit coupling", "program": "dft", "known_error": "We have no test on magnets, and in our tests on 54 other crystals with direct gaps over 1.2 eV, it missed the refractive index measured below the gap by 3% on average."}, "notes": ["In a magnet one shift for all transitions is crude, and those within an ion's own shell, which colour many such crystals, are missing.", "The onsets share the error of HSE06's gap. In our tests on 44 magnetic insulators of 3d metals, HSE06 missed the measured gap, mostly an edge of absorption, by 0.7 eV on average, and was usually too wide.", "Coordinates of k are in the reciprocal axes of the conventional cell.", "The remaining notes are on the crystal's structure and ground state.", "In our tests on oxides, the gap in r²SCAN with a U missed measured ones by 0.5 eV on average, and was about as often too wide as too narrow.", "r²SCAN+U can choose the wrong magnetic order, or give one to a crystal that really has none.", "With a U, an order of the d orbitals can distort a crystal far more than it really does."], "caution": "The crystal's structure or ground state is in some doubt; see the notes after the results.", "structure": {"cell": {"a": 5.62, "b": 5.638, "c": 8.711, "alpha": 88.95, "beta": 89.3, "gamma": 60.13}, "sites": [["Co", "1a", 0, 0, 0], ["Co", "1a", 0.1654, 0.6639, 0.4965], ["Co", "1a", 0.656, 0.1727, 0.4995], ["Mn", "1a", 0.4903, 0.9993, 0.9946], ["Mn", "1a", 0.6578, 0.6615, 0.4949], ["Mn", "1a", 0.9996, 0.4906, 0.9946], ["V", "1a", 0.1577, 0.1563, 0.7078], ["V", "1a", 0.4952, 0.4867, 0.2095], ["O", "1a", 0.1649, 0.1638, 0.109], ["O", "1a", 0.1757, 0.6567, 0.1155], ["O", "1a", 0.3085, 0.875, 0.8729], ["O", "1a", 0.3123, 0.3135, 0.8727], ["O", "1a", 0.343, 0.7964, 0.3737], ["O", "1a", 0.3474, 0.3568, 0.3747], ["O", "1a", 0.4803, 0.0037, 0.6149], ["O", "1a", 0.485, 0.5011, 0.6066], ["O", "1a", 0.6571, 0.6585, 0.1162], ["O", "1a", 0.658, 0.1718, 0.1172], ["O", "1a", 0.7854, 0.357, 0.3731], ["O", "1a", 0.8304, 0.8325, 0.8941], ["O", "1a", 0.832, 0.8343, 0.3967], ["O", "1a", 0.8715, 0.3119, 0.8733], ["O", "1a", 0.9961, 0.0053, 0.6156], ["O", "1a", 0.997, 0.4888, 0.6148]], "relaxed_in": "r²SCAN+U (U = 2.3 eV on Co, 1.7 eV on Mn and 1 eV on V)", "starting_structure": "a calculated one from the Alexandria database"}, "values": {"refractive_index_at_long_wavelengths": 2.71, "electronic_permittivity": 7.34, "refractive_index_at_589_nm": 3.02, "refractive_index_at_589_nm_by_polarisation": {"along c": 2.89, "at 10° from b": 3.02, "at 40° from a": 3.13}, "birefringence_at_long_wavelengths": 0.189, "birefringence_at_589_nm": 0.235, "abbe_number": null, "onset_of_direct_absorption_at_1_per_μm_eV": 2.49, "onset_above_band_gap_eV": 0.03, "onset_of_direct_absorption_at_10_per_μm_eV": 2.75, "direct_absorption_at_589_nm_per_μm": 0, "efficiency_of_an_ideal_solar_cell_0.5_μm_thick_by_direct_absorption_percent": 12.4}, "ground_state": {"method": "r²SCAN+U", "program": "dft", "energy_above_hull_meV_per_atom": 97, "magnetic_order": "ferromagnetic", "kind_of_order_is_decided_in_this_method": false}, "notes_on_the_results": {"notes": ["Every transition is moved up by 1.08 eV, which makes the least direct gap 2.49 eV, as in HSE06. The band gap in HSE06 is 2.46 eV, and without phonons nothing is absorbed between the two.", "The transition across r²SCAN+U's least direct gap, at a point near k = (0.32, 0.66, 0), is weak: its Kane energy 2|p|²/m is 0.09 eV, as a mean over polarisations. The first transition at that point whose mean Kane energy is 1 eV or more lies 1.63 eV higher.", "The polarisations' onsets lie close together: their spread, from where one reaches 1 per μm to where all do, is 0.03 eV.", "Up to 9 eV, the mean ε₂, smoothed by 0.1 eV, has peaks of 8.9 at 4.1 eV and 8.2 at 5.8 eV.", "The mean index rises by 0.4515 from 656 to 486 nm, for an Abbe number of 4.5, which doesn't count, since the crystal absorbs at or near those wavelengths.", "Sunlight (AM1.5G) offers 6.8 mA/cm² above the band gap of 2.46 eV, of which a film 500 nm thick on a mirror, with no reflection at its front, absorbs 6.3. With only the radiative loss of a perfect absorber with that gap, a film's efficiency would be 12.4%.", "The remaining notes are on the crystal's structure and ground state.", "The crystal's relaxation began in space group Cm with 24 atoms in the primitive cell, and didn't keep that symmetry.", "The magnetic order is undecided, since the lowest states are too close to rank with confidence."]}, "run_times": {"this_property": ["HSE06 single point with band energies (24 atoms, 32 k-points, bands at 7 k-points, spin-polarised): 2.5 min on 16 vCPUs (AMD EPYC).", "r²SCAN+U single point with independent-particle optics (24 atoms, 224 k-points, 213 bands, k·p interpolation between the k-points, spin-polarised): 6.1 min on 16 vCPUs (AMD EPYC).", "r²SCAN+U single point with independent-particle optics (24 atoms, 224 k-points, 1 k-point for the optics, 70 empty bands, spin-polarised): 12 min on 16 vCPUs (AMD EPYC).", "Together these used 5.6 vCPU-hours."]}}